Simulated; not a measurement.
{"formula": "Au2SnBi", "space_group": "R-3m", "property": "Mössbauer parameters", "of": {"nucleus": "197Au"}, "method": {"name": "r²SCAN", "program": "dft", "known_error": "Those of linear gold(I) were 11 to 38% too small, and those of square-planar gold(III) up to 1.9 mm/s off, most of all where the measured one is near zero."}, "notes": ["Spin–orbit coupling is left out, which can move the gradients at and beside Au, Sn and Bi. In our tests it moved some heavy elements' by next to nothing, and Bi's in Bi₂Se₃ by over half.", "The line was fitted to shifts from −1.47 to +2.45 mm/s, so one outside that range may be further off."], "structure": {"cell": {"a": 4.114, "c": 19.795}, "sites": [["Au", "6c", 0, 0, 0.2561], ["Sn", "3a", 0, 0, 0], ["Bi", "3b", 0, 0, 0.5]], "relaxed_in": "r²SCAN", "starting_structure": "a calculated one from the Alexandria database"}, "values": {"sites": {"Au": {"isomer_shift_mm_per_s": null, "quadrupole_splitting_mm_per_s": 0.05, "Vzz_1e21_V_per_m2": 0.44, "asymmetry": 0, "Vzz_axis": "along c"}}}, "ground_state": {"method": "r²SCAN", "program": "dft", "energy_above_hull_meV_per_atom": 37, "magnetic_order": "none"}, "notes_on_the_results": {"notes": ["The parameters are for atoms at rest. Velocities are for the γ ray of 77.3 keV. The splitting has the sign of eQVzz, for the ground level's tabulated quadrupole moment Q of +547 mb (Stone, IAEA, INDC(NDS)-0833, 2021).", "At Au the isomer shift comes out as +4.52 mm/s.", "At Au, a coarser mesh of k-points changes the quadrupole splitting by 0.01 mm/s.", "By Löwdin's projections in the DFT code, Au's d orbitals hold 9.64 electrons, and dxy + dx²−y² − (dxz + dyz)/2 − dz² is −0.01, with z along the axis of Vzz. These counts move charge from anions to cations, so they compare only between sites with like neighbours, and to about 0.03 electron. A positive imbalance makes Vzz more positive, but uneven p orbitals, which aren't counted, often outweigh it.", "The isomer shift is against a source in Pt, from the density at the nucleus by a straight line that is fitted to the measured shifts of 12 sites. It misses those by nearly a fifth of their range, so the shift isn't given as a value.", "The remaining notes are on the crystal's structure and ground state.", "Another structure of this formula, one from Alexandria in space group Pmmn, lies 37 meV per atom below the crystal."]}, "run_times": {"this_property": ["r²SCAN single point with electric field gradients (4 atoms, 10,976 k-points): 2.3 min on 4 vCPUs (Intel Xeon).", "r²SCAN single point with electric field gradients on a coarser k-mesh as a check (4 atoms, 4,000 k-points): 64 s on 4 vCPUs (Intel Xeon).", "r²SCAN single point (4 atoms, 2,048 k-points): 32 s on 4 vCPUs (Intel Xeon).", "Together these used 16 vCPU-minutes."]}}